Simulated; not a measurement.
{"formula": "InAlP2", "space_group": "P-4m2", "property": "a dopant's or impurity's charge states, levels and formation energy", "of": {"defect": "interstitial Mo"}, "series": ["Guests between the atoms in InAlP2 (P-4m2)", "Mo between the atoms in different crystals"], "results": {"r²SCAN": {"method": {"name": "r²SCAN supercell at one k-point, searched from several starting structures in PBEsol, corrected for its size, and set against HSE06's band edges, with the energies of the states that are stable or nearly so from a larger supercell of 96 atoms", "program": "VASP 6.6.1 for the supercells and the alignment of the band edges, and our DFT code for the host's permittivities, gap in HSE06 and competing phases, with our own scripts for the search, the relaxations and the size correction", "known_error": "As it's run here, against 10 measured levels of interstitials (all in Si or Ge), this method was 0.08 eV off on average, or 7% of the gap (18% at worst), where guessing mid-gap is 27% off. Any that it didn't find in the gap (2) count as at its edge. That passed our mark. As it's run here, against 33 measured levels of 4d and 5d metals on a site (21 in Si or Ge), this method was 0.18 eV off on average, or 14% of the gap (35% at worst), and mostly too high, where guessing mid-gap is 26% off. Any that it didn't find in the gap (5) count as at its edge. That passed our mark. The tests of the method as it's run here weren't blind: the calculation, and our rules for which values count, were refined after results on those cases had been seen, though nothing was fitted to them. Formation energies were checked only for 8 interstitial 3d metals in Si, and were 0.43 eV (16%) from measured ones on average, and mostly too low.", "formation_energies": "They are VASP's, all lowered by 0.04 eV, which is our DFT code's difference from it on single points at a charge of +1, each with its own elements. That is because VASP's PAW files here are lighter."}, "values": {"host_band_gap_in_HSE06_eV": 2.27, "stable_charges": [3, 2, 1, 0], "transition_levels": [{"charges": "+3/+2", "above_valence_band_eV": 0.12, "below_conduction_band_eV": 2.15}, {"charges": "+2/+1", "above_valence_band_eV": 0.66, "below_conduction_band_eV": 1.6}, {"charges": "+1/0", "above_valence_band_eV": 1.16, "below_conduction_band_eV": 1.11}], "formation_energy_with_fermi_level_at_valence_band_top_eV": {"+5": 3.06, "+4": 2.33, "+3": 2.25, "+2": 2.37, "+1": 3.03, "0": 4.19, "-1": 6.79, "-2": 9.37}, "formation_energy_with_fermi_level_in_mid_gap_eV": 4.17, "growth_for_these_energies": {"favours_the_defect": "most", "chemical_potentials_from_elements_at_0_K_eV": {"Mo": -0.66}, "in_equilibrium_with": ["the phases into which the crystal would decompose, in its place", "elemental In", "solid InP from the Materials Project", "solid MoP from the Materials Project"]}, "unpaired_electrons": {"+3": 3, "+2": 2, "+1": 1, "0": 0}, "capture_of_a_carrier": {"charge_before": 0, "captures": "hole", "zero_phonon_line_eV": 1.16, "relaxation_energy_eV": 0.17, "mean_phonon_energy_meV": 29, "huang_rhys_factor": 6.1, "classical_barrier_to_nonradiative_capture_eV": 1.39, "emission_peak_if_radiative_eV": 0.98, "emission_width_at_300_K_eV": 0.23}}, "bader_charges": {"method": "Bader's partition of r²SCAN's density in our DFT code, on VASP's structures and spins, in units of e. They are usually much smaller than formal charges.", "by_the_cell's_charge": {"+3": {"guest": 0.91, "nearest_neighbours": [{"element": "In", "count": 2, "mean_charge": 0.96, "in_the_perfect_crystal": 0.97}, {"element": "Al", "count": 2, "mean_charge": 2.2, "in_the_perfect_crystal": 2.2}, {"element": "P", "count": 6, "mean_charge": -1.5, "in_the_perfect_crystal": -1.59}]}, "+2": {"guest": 0.63, "nearest_neighbours": [{"element": "In", "count": 2, "mean_charge": 0.94, "in_the_perfect_crystal": 0.97}, {"element": "Al", "count": 2, "mean_charge": 2.21, "in_the_perfect_crystal": 2.2}, {"element": "P", "count": 6, "mean_charge": -1.53, "in_the_perfect_crystal": -1.59}]}, "+1": {"guest": 0.3, "nearest_neighbours": [{"element": "In", "count": 2, "mean_charge": 0.92, "in_the_perfect_crystal": 0.97}, {"element": "Al", "count": 2, "mean_charge": 2.22, "in_the_perfect_crystal": 2.2}, {"element": "P", "count": 6, "mean_charge": -1.56, "in_the_perfect_crystal": -1.59}]}, "0": {"guest": 0.12, "nearest_neighbours": [{"element": "In", "count": 2, "mean_charge": 0.89, "in_the_perfect_crystal": 0.97}, {"element": "Al", "count": 2, "mean_charge": 2.23, "in_the_perfect_crystal": 2.2}, {"element": "P", "count": 6, "mean_charge": -1.59, "in_the_perfect_crystal": -1.59}]}}}, "second_code": {"method": "Our DFT code repeated the stable states in r²SCAN as single points on VASP's structures and spins, with its own PAW files and its own energies of the elements. It then searched each for a lower electronic state, with the spin free and the atoms held. The structures, the band edges, any change in a larger supercell and any hydrogen-like estimate are taken from the first calculation, so those aren't checked.", "levels_above_valence_band": {"(+3/+2)": {"VASP_eV": 0.12, "dft_eV": 0.14, "difference_as_percent_of_the_gap": 0.7}, "(+2/+1)": {"VASP_eV": 0.66, "dft_eV": 0.66, "difference_as_percent_of_the_gap": 0.1}, "(+1/0)": {"VASP_eV": 1.16, "dft_eV": 1.17, "difference_as_percent_of_the_gap": 0.4}}, "formation_energy_from_the_elements_in_mid_gap": {"VASP_eV": 3.55, "dft_eV": 3.51, "difference_as_percent": -1.3}, "search_by_charge": {"+3": "It found no state more than 0.05 eV lower.", "+2": "It found no state more than 0.05 eV lower.", "+1": "It found no state more than 0.05 eV lower.", "0": "It found no state more than 0.05 eV lower."}}, "g0w0": {"method": "Our DFT code ran G₀W₀ from r²SCAN, without spin–orbit coupling, on the host's own cell, with a k-mesh of 4×4×3, and on the defect's closed shells, with the supercell's 48 sites and one k-point. A closed shell's quasiparticle gives the level with the atoms held, and our own code corrects that for the cell's size, taking its charge as a point. VASP's energy of the relaxation that follows is added where an electron leaves, and subtracted where one arrives. A level that takes several electrons at once is the mean of its steps. These levels weren't converged in the cell's size or checked against measurements, and a d or f level can depend strongly on the functional from which G₀W₀ starts.", "host's_gap_eV": 2.49, "levels": {"(+1/0)": {"r²SCAN's_level_as_percent_of_HSE06's_gap": 51, "G₀W₀'s_level_above_its_valence_band_eV": 1.25, "as_percent_of_its_gap": 50, "steps": [{"from_charge": 0, "to_charge": 1, "G₀W₀'s_level_with_the_atoms_held_eV": 1.16, "r²SCAN's_relaxation_energy_eV": 0.17, "change_in_a_larger_supercell_eV": -0.09}]}}}}, "HSE06": {"method": {"name": "HSE06 supercell at one k-point, with the atoms relaxed from where r²SCAN left them after a search in PBEsol, and corrected for its size, with r²SCAN's changes of energy in a larger supercell of 96 atoms", "program": "Our DFT code, after the semilocal runs in VASP 6.6.1, with our own scripts for the search, the relaxations and the size correction", "known_error": "As it's run here, against 9 measured levels of interstitials (all in Si or Ge), this method was 0.13 eV off on average, or 12% of the gap (28% at worst), where guessing mid-gap is 26% off. Any that it didn't find in the gap (2) count as at its edge. That missed our pass mark, since it lacked over a fifth of the levels. It gave no value for 1 more. As it's run here, against 33 measured levels of 4d and 5d metals on a site (21 in Si or Ge), this method was 0.12 eV off on average, or 10% of the gap (32% at worst), and mostly too high, where guessing mid-gap is 26% off. Any that it didn't find in the gap (6) count as at its edge. That passed our mark. The tests of the method as it's run here weren't blind: the calculation, and our rules for which values count, were refined after results on those cases had been seen, though nothing was fitted to them."}, "values": {"host_band_gap_eV": 2.27, "stable_charges": [3, 2, 1, 0], "transition_levels": [{"charges": "+3/+2", "above_valence_band_eV": 0.06, "below_conduction_band_eV": 2.21}, {"charges": "+2/+1", "above_valence_band_eV": 0.63, "below_conduction_band_eV": 1.63}, {"charges": "+1/0", "above_valence_band_eV": 1.19, "below_conduction_band_eV": 1.08}], "capture_of_a_carrier": {"charge_before": 0, "captures": "hole", "zero_phonon_line_eV": 1.19, "relaxation_energy_eV": 0.19, "mean_phonon_energy_meV": 32, "huang_rhys_factor": 5.8, "classical_barrier_to_nonradiative_capture_eV": 1.36, "emission_peak_if_radiative_eV": 1.01, "emission_width_at_300_K_eV": 0.24}}}, "DD-RSH-CAM": {"method": {"name": "DD-RSH-CAM supercell at one k-point, with the atoms relaxed from where r²SCAN left them after a search in PBEsol, and corrected for its size, with r²SCAN's changes of energy in a larger supercell of 96 atoms", "program": "Our DFT code, after the semilocal runs in VASP 6.6.1, with our own scripts for the search, the relaxations and the size correction", "known_error": "As it's run here, against 9 measured levels of interstitials (all in Si or Ge), this method was 0.23 eV off on average, or 20% of the gap (54% at worst), and mostly too high, where guessing mid-gap is 26% off. Any that it didn't find in the gap (2) count as at its edge. That missed our pass mark, since it lacked over a fifth of the levels. It gave no value for 1 more. As it's run here, against 31 measured levels of 4d and 5d metals on a site (21 in Si or Ge), this method was 0.17 eV off on average, or 13% of the gap (32% at worst), and mostly too high, where guessing mid-gap is 25% off. Any that it didn't find in the gap (6) count as at its edge. That passed our mark. It gave no value for 2 more. The tests of the method as it's run here weren't blind: the calculation, and our rules for which values count, were refined after results on those cases had been seen, though nothing was fitted to them."}, "values": {"host_band_gap_eV": 2.38, "stable_charges": [3, 2, 1, 0], "transition_levels": [{"charges": "+3/+2", "above_valence_band_eV": 0.21, "below_conduction_band_eV": 2.16}, {"charges": "+2/+1", "above_valence_band_eV": 0.75, "below_conduction_band_eV": 1.62}, {"charges": "+1/0", "above_valence_band_eV": 1.31, "below_conduction_band_eV": 1.07}], "capture_of_a_carrier": {"charge_before": 0, "captures": "hole", "zero_phonon_line_eV": 1.31, "relaxation_energy_eV": 0.19, "mean_phonon_energy_meV": 32, "huang_rhys_factor": 5.9, "classical_barrier_to_nonradiative_capture_eV": 1.68, "emission_peak_if_radiative_eV": 1.12, "emission_width_at_300_K_eV": 0.25}}}}, "agreement": "The functionals r²SCAN, HSE06 and DD-RSH-CAM agree that this defect can turn positive (a donor level), and that it is stable at a charge of +3, +2, +1 and 0. A level counts here however deep it is, and needn't dope the crystal. Of the levels that can be compared, (+3/+2) differs most: r²SCAN, HSE06 and DD-RSH-CAM put it 5%, 3% and 9% of the way up their gaps, and differ by 6% of the gap. These results aren't independent: the hybrids start from r²SCAN's structures and spins, or from each other's, and try no other charge, and r²SCAN takes HSE06's band edges.", "formation_energy_from_the_elements_in_mid_gap": {"about": "The guest comes from its element at 0 K, and any atom that it replaces returns to its own, so no compound limits their chemical potentials. The Fermi level is in the middle of HSE06's gap, and each method has its own lowest charge there. The elements have r²SCAN's structures and magnetic orders in each method, but for weak moments and moves worth under 0.05 eV, and any change that r²SCAN found in a larger supercell is added in each. Unless it's noted otherwise, the r²SCAN and rev-vdW-DF2 values are VASP's, shifted by our DFT code's difference from it on single points in r²SCAN. The HSE06 value comes from the same code and supercells as its levels, with no dispersion forces. The rev-vdW-DF2 value comes from single points in VASP on r²SCAN's structures and spins, at each charge within 0.5 eV of the lowest in r²SCAN. HSE06's and rev-vdW-DF2's formation energies haven't been checked against measurements. The charge in mid-gap is +1 in r²SCAN, +1 in HSE06, 0 in rev-vdW-DF2. HSE06's value rests on elemental Mo, and a hybrid is poorly suited to a metal with partly filled d bands.", "r²SCAN": {"program": "VASP, shifted towards our DFT code", "charge": 1, "energy_eV": 3.51}, "HSE06": {"program": "our DFT code", "charge": 1, "energy_eV": 3.37, "by_charge_with_fermi_level_at_valence_band_top_eV": {"+3": 1.55, "+2": 1.61, "+1": 2.24, "0": 3.43}}, "rev-vdW-DF2": {"program": "VASP, shifted towards our DFT code", "charge": 0, "energy_eV": 3.47}, "agreement": {"on_the_sign": "they agree", "spread_eV": 0.14, "spread_as_percent_of_the_mean_size": 4}}, "explaining_quantities": {"about": "These are for the first supercell, and the charges that came out stable, except those whose energy is only an estimate. Each functional relaxes from the last one's structure, and stops once it's predicted to gain under 8 meV more (16 in r²SCAN, after its first step), so distances may be a few hundredths of an Å off its own minimum, or still the last one's. One k-point can split bonds that should be equal, by as much as 6% for a soft centre in a narrow gap, and so a splitting of that size doesn't show a real distortion. A guest's move off its site may be false too. Orbitals are Kohn–Sham ones at the supercell's one k-point, which misses the band edges, and count from that functional's own valence-band top with no correction for the cell's charge, so they aren't transition levels. The nearest atoms needn't all be bonded.", "host_band_edges_on_r²SCAN's_structure_with_the_mean_potentials_aligned": {"r²SCAN": {"valence_band_top_eV": 0.0, "conduction_band_bottom_eV": 1.92}, "HSE06": {"valence_band_top_eV": -0.27, "conduction_band_bottom_eV": 2.0}}, "host_static_permittivity_in_r²SCAN_principal_values": [10.9, 10.9, 11.0], "r²SCAN": {"moments_and_shares": "within VASP's atomic spheres", "by_charge": {"+3": {"nearest_atoms_Å": {"P": [2.67, 2.68, 2.71, 2.76, 2.77, 2.84], "Al": [2.69, 2.71], "In": [2.82, 2.84]}, "largest_move_of_a_host_atom_Å": 0.38, "the_cell's_moment_μB": 3, "moment_on_the_guest_μB": 2.23, "highest_filled_orbital": {"eV": -0.42, "percent_on_the_guest": 21}, "lowest_empty_orbital": {"eV": 0.71, "percent_on_the_guest": 76}}, "+2": {"nearest_atoms_Å": {"Al": [2.61, 2.66], "P": [2.64, 2.71, 2.75, 2.77, 2.82, 2.85], "In": [2.8, 2.81]}, "largest_move_of_a_host_atom_Å": 0.34, "the_cell's_moment_μB": 2, "moment_on_the_guest_μB": 1.49, "highest_filled_orbital": {"eV": 0.36, "percent_on_the_guest": 74}, "lowest_empty_orbital": {"eV": 0.99, "percent_on_the_guest": 78}}, "+1": {"nearest_atoms_Å": {"Al": [2.56, 2.56], "P": [2.69, 2.74, 2.76, 2.78, 2.81, 2.87], "In": [2.78, 2.78]}, "largest_move_of_a_host_atom_Å": 0.3, "the_cell's_moment_μB": 1, "moment_on_the_guest_μB": 0.74, "highest_filled_orbital": {"eV": 0.62, "percent_on_the_guest": 76}, "lowest_empty_orbital": {"eV": 1.31, "percent_on_the_guest": 71}}, "0": {"nearest_atoms_Å": {"Al": [2.55, 2.55], "P": [2.66, 2.76, 2.77, 2.78, 2.78, 2.99], "In": [2.71, 2.72]}, "largest_move_of_a_host_atom_Å": 0.24, "the_cell's_moment_μB": 0, "highest_filled_orbital": {"eV": 0.94, "percent_on_the_guest": 70}, "lowest_empty_orbital": {"eV": 2.17, "percent_on_the_guest": 19}}}}, "HSE06": {"moments_and_shares": "Hirshfeld's and Voronoi's, in our DFT code", "by_charge": {"+3": {"nearest_atoms_Å": {"P": [2.64, 2.67, 2.7, 2.73, 2.73, 2.84], "Al": [2.71, 2.72], "In": [2.83, 2.85]}, "largest_move_of_a_host_atom_Å": 0.37, "the_cell's_moment_μB": 3, "moment_on_the_guest_μB": 2.23, "highest_filled_orbital": {"eV": -0.47, "percent_on_the_guest": 5}, "lowest_empty_orbital": {"eV": 1.24, "percent_on_the_guest": 46}}, "+2": {"nearest_atoms_Å": {"Al": [2.61, 2.68], "P": [2.62, 2.7, 2.73, 2.75, 2.79, 2.85], "In": [2.8, 2.82]}, "largest_move_of_a_host_atom_Å": 0.34, "the_cell's_moment_μB": 2, "moment_on_the_guest_μB": 1.48, "highest_filled_orbital": {"eV": 0.2, "percent_on_the_guest": 49}, "lowest_empty_orbital": {"eV": 1.58, "percent_on_the_guest": 47}}, "+1": {"nearest_atoms_Å": {"Al": [2.56, 2.56], "P": [2.68, 2.73, 2.76, 2.77, 2.79, 2.85], "In": [2.79, 2.79]}, "largest_move_of_a_host_atom_Å": 0.31, "the_cell's_moment_μB": 1, "moment_on_the_guest_μB": 0.72, "highest_filled_orbital": {"eV": 0.5, "percent_on_the_guest": 49}, "lowest_empty_orbital": {"eV": 1.92, "percent_on_the_guest": 44}}, "0": {"nearest_atoms_Å": {"Al": [2.54, 2.55], "P": [2.66, 2.76, 2.77, 2.78, 2.78, 2.98], "In": [2.72, 2.72]}, "largest_move_of_a_host_atom_Å": 0.24, "the_cell's_moment_μB": 0, "highest_filled_orbital": {"eV": 0.9, "percent_on_the_guest": 47}, "lowest_empty_orbital": {"eV": 2.56, "percent_on_the_guest": 4}}}}, "DD-RSH-CAM": {"moments_and_shares": "Hirshfeld's and Voronoi's, in our DFT code", "by_charge": {"+3": {"nearest_atoms_Å": {"P": [2.64, 2.67, 2.69, 2.73, 2.73, 2.84], "Al": [2.71, 2.72], "In": [2.84, 2.87]}, "largest_move_of_a_host_atom_Å": 0.39, "the_cell's_moment_μB": 3, "moment_on_the_guest_μB": 2.32, "highest_filled_orbital": {"eV": -0.48, "percent_on_the_guest": 2}, "lowest_empty_orbital": {"eV": 1.51, "percent_on_the_guest": 43}}, "+2": {"nearest_atoms_Å": {"Al": [2.6, 2.68], "P": [2.61, 2.7, 2.73, 2.75, 2.79, 2.85], "In": [2.82, 2.83]}, "largest_move_of_a_host_atom_Å": 0.35, "the_cell's_moment_μB": 2, "moment_on_the_guest_μB": 1.54, "highest_filled_orbital": {"eV": 0.18, "percent_on_the_guest": 49}, "lowest_empty_orbital": {"eV": 1.83, "percent_on_the_guest": 44}}, "+1": {"nearest_atoms_Å": {"Al": [2.55, 2.56], "P": [2.67, 2.73, 2.75, 2.77, 2.79, 2.85], "In": [2.8, 2.81]}, "largest_move_of_a_host_atom_Å": 0.32, "the_cell's_moment_μB": 1, "moment_on_the_guest_μB": 0.76, "highest_filled_orbital": {"eV": 0.46, "percent_on_the_guest": 48}, "lowest_empty_orbital": {"eV": 2.16, "percent_on_the_guest": 41}}, "0": {"nearest_atoms_Å": {"Al": [2.54, 2.54], "P": [2.65, 2.75, 2.76, 2.77, 2.78, 2.98], "In": [2.73, 2.73]}, "largest_move_of_a_host_atom_Å": 0.24, "the_cell's_moment_μB": 0, "highest_filled_orbital": {"eV": 0.84, "percent_on_the_guest": 47}, "lowest_empty_orbital": {"eV": 2.67, "percent_on_the_guest": 3}}}}}, "structure": {"host": {"relaxed_in": "r²SCAN", "relaxed_by": "our DFT code", "cell": {"a": 4.016, "c": 5.694}, "sites": [["In", "1a", 0, 0, 0], ["Al", "1c", 0.5, 0.5, 0.5], ["P", "2g", 0, 0.5, 0.2724]], "starting_structure": "a calculated one, made by putting other elements into a structure from the Materials Project or the Crystallography Open Database and relaxing it with the learned potential PET-OMat"}, "defect_in_r²SCAN": {"supercell_vectors_Å": [[-4.016, -8.033, -5.694], [4.016, -8.033, 5.694], [-8.033, 4.016, 5.694]], "the_16_nearest_atoms_from_the_guest_by_charge_Å": {"+3": [["P", 0.01, -0.02, 2.67], ["P", -1.87, 1.91, 0.12], ["Al", 0.05, 2.17, 1.58], ["Al", 0.03, -2.19, 1.58], ["P", -1.9, -1.93, 0.15], ["P", 1.96, 1.94, 0.11], ["P", 1.95, -1.96, 0.12], ["In", -2.27, -0.02, -1.67], ["In", 2.34, -0.03, -1.61], ["P", 0.04, 0.0, -2.84], ["Al", -3.96, 1.93, 1.39], ["In", -1.92, -3.99, -1.4], ["In", -1.95, 3.98, -1.43], ["Al", -4.0, -1.97, 1.44], ["Al", 0.04, -2.03, -4.23], ["Al", 0.02, 2.03, -4.24]], "+2": [["Al", 0.04, -2.15, 1.47], ["P", 0.0, 0.01, 2.64], ["Al", 0.04, 2.18, 1.51], ["P", -1.91, 1.92, 0.1], ["P", -1.95, -1.93, 0.13], ["P", 1.96, 1.96, 0.1], ["In", 2.3, -0.03, -1.59], ["In", -2.28, -0.02, -1.64], ["P", 2.0, -1.98, 0.11], ["P", 0.02, 0.01, -2.85], ["Al", -3.97, 1.94, 1.36], ["In", -1.94, -3.98, -1.42], ["In", -1.96, 3.98, -1.45], ["In", 2.06, 0.01, 4.19], ["Al", 0.02, -2.0, -4.24], ["Al", 4.02, 1.98, 1.4]], "+1": [["Al", 0.0, 2.09, 1.48], ["Al", 0.05, -2.09, 1.48], ["P", -0.01, -0.01, 2.69], ["P", -1.93, -1.93, 0.1], ["P", -1.95, 1.95, 0.09], ["In", -2.26, 0.02, -1.62], ["P", 1.97, 1.96, 0.09], ["In", 2.28, -0.02, -1.58], ["P", 2.0, -1.97, 0.1], ["P", 0.02, 0.01, -2.87], ["Al", -3.99, 1.95, 1.35], ["In", -1.94, -3.97, -1.44], ["Al", -3.99, -1.96, 1.38], ["In", 2.05, 0.01, 4.2], ["In", -1.99, 3.98, -1.45], ["Al", 4.01, 1.98, 1.38]], "0": [["Al", 0.01, 2.08, 1.47], ["Al", 0.01, -2.08, 1.47], ["P", -0.01, -0.01, 2.66], ["In", -2.17, -0.01, -1.62], ["In", 2.2, -0.01, -1.61], ["P", -1.95, 1.95, 0.12], ["P", -1.95, -1.96, 0.14], ["P", 1.97, -1.96, 0.11], ["P", 1.97, 1.97, 0.11], ["P", 0.02, 0.01, -2.99], ["Al", -3.98, 1.95, 1.35], ["In", 2.02, 0.01, 4.18], ["In", -1.97, -3.96, -1.43], ["In", -1.98, 3.95, -1.45], ["Al", -4.0, -1.98, 1.38], ["In", -2.02, 0.01, 4.21]]}}}, "notes": {"on all the methods": ["Charges from +6 to −4 were calculated, in a supercell of 48 atoms whose images lie 10.6 Å apart. There, at one mean-value k-point, away from Γ, VASP relaxed 229 defect structures with PBEsol, and then, with r²SCAN, the best at each charge that the defect held. A relaxation stops, often at its first step in the second functional, once it is predicted to gain under 4 meV more in the first or 8 meV in the second (16 after its first step), and that gain is counted. One that runs out of steps may have up to 50 meV left. The size correction (after Kumagai and Oba) uses a static permittivity of 10.9 to 11.0 by axis. Of the structures in PBEsol, 136 began from random places, at charges of +4, +3, +2, +1, 0 and −1, and one of these came to no usable end. An earlier best structure at each such charge was also relaxed further in PBEsol, towards a tolerance of 0.2 meV. Where PBEsol left other forms near the best there, the lowest few were relaxed in r²SCAN too. Last, twelve in PBEsol began from the best structure of a nearby charge. That stage, with its finds carried to nearby charges, lowered the first supercell's own state by 0.11 eV at +3. Since the first supercell's size can decide between close structures, one more of them, at a charge of +3, was relaxed in r²SCAN in a larger one too. No clearly lower state came of that.", "Only its likeliest places and some random ones were calculated, so a lower one may have been missed.", "A guest that takes a host atom's site, and leaves that atom between the others, can count as this defect too, but the search often misses such forms. The values aren't compared with those of the two as separate defects, which may cost less.", "Only the nearest neighbours are listed, so longer bonds may be left out.", "Every value leaves out spin–orbit coupling, which in r²SCAN narrows the host's gap by 0.05 eV (3%).", "The host was relaxed with its symmetry kept. On a coarser k-mesh that both codes took, VASP's gap with the supercell's PAW files differs from our DFT code's in HSE06 by +0.003 eV (+0.1%), and in DD-RSH-CAM by +0.011 eV (+0.5%).", "DD-RSH-CAM's share of exact exchange comes from the electronic permittivity in r²SCAN, and wasn't made self-consistent. Fitted to the screening in the random-phase approximation on r²SCAN's bands, its inverse range is 1.22 Å⁻¹.", "The search can still miss a lower structure. In 91 settled defects of a random sample, twelve further random starting structures at each charge that they held lowered the least energy at some Fermi level by over 0.1 eV in 11, in r²SCAN's first supercell. The median of those falls was 0.4 eV (17% of the gap), and the largest 1.9 eV. Counting unstable charges too, 27 of 424 states fell by over 0.1 eV. This record's search had one more round than was tested there, and how often that still misses a structure wasn't measured.", "At a charge of +3, the search's last stage replaced its earlier state, for a gain of under 0.5 eV. That earlier state could still be the lower in a larger supercell or a hybrid.", "To scale any error here, 0.1 eV is 4.4% of this crystal's gap in HSE06. The tests and other runs of ours that the methods' notes cite mostly used earlier builds of the programs."], "on r²SCAN": ["Aligned by the mean electrostatic potential, HSE06's valence-band top lies 0.27 eV below r²SCAN's, and its conduction-band bottom 0.08 eV above r²SCAN's, whose gap is 1.92 eV with the supercell's settings. Unless it is said below, a deep level stays put while those edges move, so its depth changes by that edge's shift.", "With r²SCAN, VASP also relaxed the states that are stable or nearly so in a larger supercell, of 96 atoms whose images lie 13.9 Å apart, and corrected them likewise. That changed their energies by +0.04 eV at +4, +0.12 eV at +3, +0.15 eV at +2, +0.19 eV at +1 and +0.10 eV at 0. The results include those changes, while the structures and the relaxation that follows a capture are the first cell's. Any other charge takes the change of the nearest one that was repeated. Counting from the valence-band top, the first cell alone gave (+3/+2) at 0.08 eV; (+2/+1) at 0.63 eV; (+1/0) at 1.25 eV. A still larger cell might move the formation energy by up to as much again, either way.", "No negative state was found to be stable in the gap (though the crossing (0/−1) lies only 0.33 eV inside the conduction band).", "At a charge of +3, with three unpaired electrons and 90% of the atoms' spin on one Mo, it has 6 P at 2.67 to 2.84 Å, 2 Al at 2.70 Å and 2 In at 2.83 Å. At a charge of +2, with two unpaired electrons and 89% of the atoms' spin on one Mo, it has 2 Al at 2.61 to 2.66 Å, 6 P at 2.64 to 2.85 Å and 2 In at 2.80 Å. At a charge of +1, with one unpaired electron and 86% of the atoms' spin on one Mo, it has 2 Al at 2.56 Å, 6 P at 2.69 to 2.87 Å and 2 In at 2.78 Å. At a charge of 0, it has 2 Al at 2.55 Å, 6 P at 2.66 to 2.99 Å and 2 In at 2.72 Å.", "These energies put the crystal 14 meV per atom above its competing phases of other formulas, which is within the functional's error, so it is taken as level with them, which narrows the chemical potentials' range or fixes them. From its element at 0 K, whatever else that would form, it costs 0.66 eV less.", "At a charge of 0 the defect can capture a hole from the valence-band top, which frees 1.16 eV. The atoms then move, by 2.1 amu^½ Å in mass-weighted distance, and give 0.17 eV to phonons, so the emission peaks at 0.98 eV. Of that relaxation, 0.06 eV is the correction for the cell's size, mostly for the ions' polarisation beyond it. The motion and its forces are only those within the cell. By the forces that set off that motion, the phonons' mean energy is 29 meV, and so the Huang–Rhys factor is 6.1. That makes the band 0.17 eV wide at half its height in the cold, and 0.23 eV at 300 K. The two states' parabolas cross 1.4 eV up, which is the classical barrier to capture without light. Any error in HSE06's gap passes into these energies. Stiff modes rule the phonons' mean energy, so the Huang–Rhys factor is a lower bound. This isn't the light of a transition within Mo's own d or f shells, which wasn't calculated. In our tests of an earlier version of this method in GaN, emission peaks were 0.15 to 0.9 eV too low, or 4 to 26% of its gap.", "Where Mo has a partly filled d or f shell, its levels are less sure, since r²SCAN misplaces such a shell. That near the valence-band top, and at so high a charge, (+3/+2) may not lie in the gap at all, given the error of the correction for the cell's size.", "With the Fermi level at the valence-band top, the formation energy is 4.21 eV at a charge of +6, 12.15 eV at −3 and 15.17 eV at −4. By these runs those charges are never stable, and in a larger cell the defect may not keep them.", "At a charge of +5, +4 and −1, where it isn't stable, the last carriers may be the band's own, which only so small a cell holds near the defect. The size correction reaches 4.8 eV in the first supercell, so the energy at a charge of +5, +4 and +3 is less sure. The level (+3/+2) lies inside r²SCAN's own valence band, and would leave the gap if it moved with that edge to HSE06's.", "The chemical potentials rest on energies at 0 K in r²SCAN, by our DFT code, of the elements, the host and any competing phases, each relaxed within its symmetry and searched for lower magnetic states in small cells. Those phases were picked from lists of known and predicted crystals by earlier calculations and learned potentials' estimates, so one may have been missed. Unmeasured cells that seem to be only the host with a little of the guest weren't counted."], "on HSE06": ["Our DFT code then relaxed the perfect cell and eleven of the defect's structures in HSE06, on the same lattice. The perfect cell's atoms hardly moved. The valence-band top and the gap of 2.27 eV are HSE06's by our DFT code for the crystal's own cell, whose atoms were relaxed likewise, but on a k-mesh and with its symmetry kept. That hardly changed the gap.", "At each structure's end our DFT code searched for a lower electronic state, with the net spin free. The atoms were held in that search, so it can miss a state that is lower only once they have moved. For the states that count it found none more than 0.03 eV lower.", "With r²SCAN, VASP also relaxed the states that are stable or nearly so in a larger supercell, of 96 atoms whose images lie 13.9 Å apart, and corrected them likewise. That changed their energies by +0.04 eV at +4, +0.12 eV at +3, +0.15 eV at +2, +0.19 eV at +1 and +0.10 eV at 0. HSE06 wasn't run in that cell, and its energies at those charges are given the same changes. Any other charge takes the change of the nearest one that was repeated.", "As the Fermi level rises through the gap, the defect's charge goes from +3 to +2, then +1, then 0. (+3/+2) lies 0.06 eV above the valence-band top and 2.21 eV below the conduction-band bottom. (+2/+1) lies 0.63 eV above the valence-band top and 1.63 eV below the conduction-band bottom. (+1/0) lies 1.19 eV above the valence-band top and 1.08 eV below the conduction-band bottom. No negative state was found to be stable in the gap (though the crossing (0/−2) lies only 0.39 eV inside the conduction band).", "Counting from the valence-band top, the study from r²SCAN's energies, in the same gap, has (+3/+2) at 0.12 eV; (+2/+1) at 0.66 eV; (+1/0) at 1.16 eV.", "At a charge of +3, with three unpaired electrons and 74% of the atoms' spin on one Mo, it has 6 P at 2.64 to 2.84 Å, 2 Al at 2.71 Å and 2 In at 2.83 to 2.85 Å. At a charge of +2, with two unpaired electrons and 74% of the atoms' spin on one Mo, it has 2 Al at 2.61 to 2.68 Å, 6 P at 2.62 to 2.85 Å and 2 In at 2.81 Å. At a charge of +1, with one unpaired electron and 72% of the atoms' spin on one Mo, it has 2 Al at 2.56 Å, 6 P at 2.68 to 2.85 Å and 2 In at 2.79 Å. At a charge of 0, it has 2 Al at 2.55 Å, 6 P at 2.66 to 2.98 Å and 2 In at 2.72 Å.", "In HSE06 some of the charge is in a band at a charge of −1, so that state is left out.", "The defect's own relaxation in HSE06 gained 0.02 eV at +6, 0.01 eV at +5, 0.01 eV at +4, 0.02 eV at +3, 0.01 eV at +2, 0.01 eV at +1, 0.01 eV at 0, 0.01 eV at −2, 0.02 eV at −3 and 0.14 eV at −4.", "At a charge of 0 the defect can capture a hole from the valence-band top, which frees 1.19 eV. The atoms then move, by 2.1 amu^½ Å in mass-weighted distance, and give 0.19 eV to phonons, so the emission peaks at 1.01 eV. Of that relaxation, 0.06 eV is the correction for the cell's size, mostly for the ions' polarisation beyond it. The motion and its forces are only those within the cell. By the forces that set off that motion, the phonons' mean energy is 32 meV, and so the Huang–Rhys factor is 5.8. That makes the band 0.18 eV wide at half its height in the cold, and 0.24 eV at 300 K. The two states' parabolas cross 1.4 eV up, which is the classical barrier to capture without light. Any error in HSE06's gap passes into these energies. Stiff modes rule the phonons' mean energy, so the Huang–Rhys factor is a lower bound. This isn't the light of a transition within Mo's own d or f shells, which wasn't calculated. This hybrid's light, as it's calculated here, wasn't checked against measurement.", "Where Mo has a partly filled d or f shell, its levels are less sure, since its starting structures and spins come from semilocal functionals, and a hybrid too can misplace such a shell. That near the valence-band top, and at so high a charge, (+3/+2) may not lie in the gap at all, given the error of the correction for the cell's size."], "on DD-RSH-CAM": ["Our DFT code then relaxed the perfect cell and eleven of the defect's structures in DD-RSH-CAM, on the same lattice. The perfect cell's atoms moved by up to 0.01 Å, which gained 0.00 eV, and the defect's structures were given the same moves beforehand. The valence-band top and the gap of 2.38 eV are DD-RSH-CAM's by our DFT code for the crystal's own cell, whose atoms were relaxed likewise, but on a k-mesh and with its symmetry kept. That hardly changed the gap. DD-RSH-CAM's share of exact exchange falls from 100% at short range to 12% at long range, which is the inverse of the crystal's electronic permittivity, and is half way between at 0.4 Å.", "At each structure's end our DFT code searched for a lower electronic state, with the net spin free. The atoms were held in that search, so it can miss a state that is lower only once they have moved. For the states that count it found none more than 0.03 eV lower.", "With r²SCAN, VASP also relaxed the states that are stable or nearly so in a larger supercell, of 96 atoms whose images lie 13.9 Å apart, and corrected them likewise. That changed their energies by +0.04 eV at +4, +0.12 eV at +3, +0.15 eV at +2, +0.19 eV at +1 and +0.10 eV at 0. DD-RSH-CAM wasn't run in that cell, and its energies at those charges are given the same changes. Any other charge takes the change of the nearest one that was repeated.", "As the Fermi level rises through the gap, the defect's charge goes from +3 to +2, then +1, then 0. (+3/+2) lies 0.21 eV above the valence-band top and 2.16 eV below the conduction-band bottom. (+2/+1) lies 0.75 eV above the valence-band top and 1.62 eV below the conduction-band bottom. (+1/0) lies 1.31 eV above the valence-band top and 1.07 eV below the conduction-band bottom. No negative state was found to be stable in the gap (though the crossing (0/−2) lies only 0.33 eV inside the conduction band).", "Counting from the valence-band top, the study from r²SCAN's energies, in HSE06's gap of 2.3 eV, has (+3/+2) at 0.12 eV; (+2/+1) at 0.66 eV; (+1/0) at 1.16 eV. That puts (+3/+2) 2.14 eV, (+2/+1) 1.60 eV and (+1/0) 1.11 eV below HSE06's conduction-band bottom.", "At a charge of +3, with three unpaired electrons and 77% of the atoms' spin on one Mo, it has 6 P at 2.64 to 2.84 Å, 2 Al at 2.71 Å and 2 In at 2.85 Å. At a charge of +2, with two unpaired electrons and 77% of the atoms' spin on one Mo, it has 2 Al at 2.60 to 2.68 Å, 6 P at 2.61 to 2.85 Å and 2 In at 2.82 Å. At a charge of +1, with one unpaired electron and 76% of the atoms' spin on one Mo, it has 2 Al at 2.56 Å, 6 P at 2.67 to 2.85 Å and 2 In at 2.80 Å. At a charge of 0, it has 2 Al at 2.54 Å, 6 P at 2.65 to 2.98 Å and 2 In at 2.73 Å.", "In DD-RSH-CAM some of the charge is in a band at a charge of −1, so that state is left out.", "The defect's own relaxation in DD-RSH-CAM gained 0.02 eV at +6, 0.01 eV at +5, 0.01 eV at +4, 0.02 eV at +3, 0.02 eV at +2, 0.02 eV at +1, 0.01 eV at 0, 0.01 eV at −2, 0.02 eV at −3 and 0.03 eV at −4.", "At a charge of 0 the defect can capture a hole from the valence-band top, which frees 1.31 eV. The atoms then move, by 2.1 amu^½ Å in mass-weighted distance, and give 0.19 eV to phonons, so the emission peaks at 1.12 eV. Of that relaxation, 0.06 eV is the correction for the cell's size, mostly for the ions' polarisation beyond it. The motion and its forces are only those within the cell. By the forces that set off that motion, the phonons' mean energy is 32 meV, and so the Huang–Rhys factor is 5.9. That makes the band 0.18 eV wide at half its height in the cold, and 0.25 eV at 300 K. The two states' parabolas cross 1.7 eV up, which is the classical barrier to capture without light. Any error in DD-RSH-CAM's gap passes into these energies. Stiff modes rule the phonons' mean energy, so the Huang–Rhys factor is a lower bound. This isn't the light of a transition within Mo's own d or f shells, which wasn't calculated. This hybrid's light, as it's calculated here, wasn't checked against measurement.", "Where Mo has a partly filled d or f shell, its levels are less sure, since its starting structures and spins come from semilocal functionals, and a hybrid too can misplace such a shell. That near the valence-band top, and at so high a charge, (+3/+2) may not lie in the gap at all, given the error of the correction for the cell's size."]}, "run_times": ["HSE06 single point, with a search for lower states, in our DFT code, 2 runs (48 to 49 atoms): 66 to 250 s each on 8 vCPUs (AMD EPYC, Intel Xeon).", "HSE06 relaxation, with a search for lower states, in our DFT code, 13 runs (48 to 49 atoms): 31 to 1,183 s each on 8 vCPUs (AMD EPYC, Intel Xeon).", "HSE06 band edges of the host in our DFT code (4 atoms): 3 s on 16 vCPUs (AMD EPYC).", "HSE06 relaxation of the host's own cell in our DFT code (4 atoms): 10 s on 8 vCPUs (Intel Xeon).", "HSE06 band edges of the host in our DFT code (4 atoms): 5 s on 8 vCPUs (AMD EPYC).", "DD-RSH-CAM single point, with a search for lower states, in our DFT code, 2 runs (48 to 49 atoms): 85 to 303 s each on 8 vCPUs (AMD EPYC).", "DD-RSH-CAM relaxation, with a search for lower states, in our DFT code, 12 runs (48 to 49 atoms): 56 to 777 s each on 8 vCPUs (AMD EPYC, Intel Xeon).", "DD-RSH-CAM band edges of the host in our DFT code (4 atoms): 5 s on 16 vCPUs (AMD EPYC).", "DD-RSH-CAM relaxation of the host's own cell in our DFT code (4 atoms): 28 s on 8 vCPUs (Intel Xeon).", "DD-RSH-CAM band edges of the host in our DFT code (4 atoms): 12 s on 8 vCPUs (Intel Xeon).", "HSE06 single point of a reference in our DFT code (1 atoms): 11 s on 8 vCPUs (AMD EPYC).", "r²SCAN single point, with a search for lower states, in our DFT code, 5 runs (48 to 49 atoms): 27 to 131 s each on 8 vCPUs (AMD EPYC, Intel Xeon).", "r²SCAN single point of a reference in our DFT code (1 atoms): 4 s on 8 vCPUs (AMD EPYC).", "G₀W₀ of the host in our DFT code (4 atoms): 7 s on 16 vCPUs (AMD EPYC).", "G₀W₀ of a doped supercell in our DFT code (49 atoms): 35 s on 16 vCPUs (AMD EPYC)."]}